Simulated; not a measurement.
{"material": "amorphous Si₀.₆Mg₀.₄O₁.₁₆N₀.₂₉ on monolayer MoS₂", "family": "amorphous insulators on monolayer channels", "design": {"channel": "MoS2", "host": "Si", "guest": "Mg", "share": 0.4, "nitrogen": 0.2}, "what": "one periodic stack of amorphous Si₀.₆Mg₀.₄O₁.₁₆N₀.₂₉ and monolayer MoS₂, with two interfaces", "formula": "Mg22Mo12H8N16O68S24Si33", "method": "A stack is periodic, with one perfect trigonal prismatic sheet of 12 formula units between the two faces of a film of the insulator. The film was melted and quenched alone by the learned potential PET-MAD, with every mass set to 25 u, and four hydrogens on each face, which extra anions balance (two H₂O in an oxide). Restraints kept it within 21 Å, the anions apart, and each hydrogen on an anion near its face. That potential, with D3's dispersion, laid the sheet on the film and set the stack's height. Then r²SCAN+rVV10 relaxed its atoms for up to about eight steps at Γ, and r²SCAN at one other k-point lined up the sheet and the film's middle by the potentials at their atoms. The insulator's edges are medians over 6 cells of the glass alone, which PET-MAD quenched and r²SCAN relaxed. They are from PBE0 with 1/ε∞ of exact exchange, in one snapshot of PET-MAD's zero-point and 300 K vibrations. The sheet is cut from the 2H crystal, as r²SCAN+rVV10 relaxes that. Its edges are the free sheet's in HSE06, each moved as spin–orbit coupling moves r²SCAN's. The code is our DFT code, but for the crystal, the spin–orbit shifts and the glass's ε∞, which are VASP's.", "check_against_measurements": {"summary": "This method failed its check, against 20 barriers for holes by photoemission on MoS₂ and WS₂ of one or more layers. A change of insulator was 1.31 eV off (root mean square), where 0.5 was allowed and predicting no change gives 1.28. The values were 1.0 eV off, and the worst, one each of TiO₂ and ZnO, 2.5 eV. Three changes of channel on silica were 0.95 eV off, against 0.57. Six conduction edges by internal photoemission were from 0.4 eV too low to 1.4 eV too high. These figures are from before hydrogen was tethered to the anions in the melt. The channel's gap, which the barrier for electrons subtracts, is unchecked, as are the density, the permittivity and the bonds.", "properties": {}}, "caveats": ["The barriers rest on the dipoles of the film's faces, which the potential and the assumed amount of hydrogen set, and the standard errors leave that out. The potential feels no long-range field, and nothing keeps a film unpolarised. So a stack's barriers are for the film's middle, between faces whose own can differ by 2 eV. An insulator that is grown on a sheet may meet it quite differently, and its screening of the sheet's gap isn't included.", "A stack has a gap if r²SCAN gives it over 0.3 eV at its one k-point. The others are averaged in, and the mean is unsound if they are the majority.", "By our own rule, a cell is partly crystallised if its cations' strongest Bragg peak is over half a perfect crystal's. Glassy ones have 0.15 to 0.4 of it, and some lie between.", "The hybrid's gaps of these glasses can miss those of real films by about 2 eV either way. Silica's is 9.9 eV against a measured 8.9 (Afanas'ev and Stesmans, 2000).", "The quick quench leaves defects in some films, such as molecules of water, or silicon with under four anions."], "against_photoemission": "This very pair wasn't compared. In the check's SiO₂ on monolayer MoS₂, the insulator's conduction edge over the channel's valence edge is 1.41 eV above one group's measured value. In the check's SiO₂ on multilayer MoS₂, the insulator's conduction edge over the channel's valence edge is 0.97 eV above one group's measured value. Nitrogen moves the valence edge, and this design may miss by another amount.", "this_stack": {"electron_barrier_ev": 2.612, "hole_barrier_ev": 1.748, "r2scan_gap_at_one_k_point_ev": 1.387}, "mean_of_all_stacks": {"electron_barrier_ev": 2.401, "hole_barrier_ev": 1.954, "percent_with_a_gap": 93.75}, "partly_crystallised": false, "strongest_bragg_peak_of_the_cations": 0.225, "closest_pair_across_without_hydrogen": {"atoms": "S–Mg", "angstrom": 2.88}, "hydrogens_on_no_anion": 0, "oxygens_with_two_or_more_hydrogens": 0, "silicons_with_under_four_anions": 0, "quench_ps": 15.3, "structure_from_learned_potential": {"lattice_angstrom": [[11.0, 0.0, 0.0], [-5.5, 9.526, 0.0], [0.0, 0.0, 24.495]], "sites_fractional": [["Mo", 0.2015, 0.6748, 0.059], ["S", 0.8669, 0.3428, 0.995], ["S", 0.8674, 0.3404, 0.1217], ["Mo", 0.3673, 0.0091, 0.0593], ["S", 0.0344, 0.6744, 0.996], ["S", 0.0349, 0.674, 0.1225], ["Mo", 0.2003, 0.1753, 0.058], ["S", 0.8683, 0.839, 0.9958], ["S", 0.8673, 0.8432, 0.1222], ["Mo", 0.3672, 0.5085, 0.0581], ["S", 0.0339, 0.1752, 0.9936], ["S", 0.033, 0.1758, 0.1195], ["Mo", 0.5342, 0.8407, 0.0579], ["S", 0.2013, 0.5099, 0.9947], ["S", 0.1998, 0.5071, 0.1216], ["Mo", 0.5335, 0.3421, 0.0588], ["S", 0.2012, 0.0085, 0.9958], ["S", 0.2006, 0.0105, 0.1225], ["Mo", 0.7013, 0.6748, 0.059], ["S", 0.3675, 0.3418, 0.9947], ["S", 0.3657, 0.342, 0.1219], ["Mo", 0.8677, 0.0077, 0.0572], ["S", 0.5355, 0.6749, 0.9946], ["S", 0.5349, 0.6754, 0.1214], ["Mo", 0.7004, 0.1752, 0.0577], ["S", 0.3667, 0.8424, 0.9955], ["S", 0.3703, 0.8425, 0.1222], ["Mo", 0.8668, 0.5078, 0.0591], ["S", 0.5323, 0.1749, 0.9951], ["S", 0.535, 0.1764, 0.1219], ["Mo", 0.0348, 0.8417, 0.0595], ["S", 0.7006, 0.5091, 0.9958], ["S", 0.7004, 0.5086, 0.1227], ["Mo", 0.0336, 0.342, 0.0573], ["S", 0.6998, 0.007, 0.9943], ["S", 0.7018, 0.0081, 0.1209], ["O", 0.5873, 0.8508, 0.2909], ["O", 0.2359, 0.1054, 0.4167], ["Mg", 0.1977, 0.8401, 0.7236], ["O", 0.148, 0.4875, 0.748], ["Mg", 0.3521, 0.5288, 0.3906], ["O", 0.7688, 0.5014, 0.7498], ["Mg", 0.2051, 0.3012, 0.7237], ["Mg", 0.0376, 0.9846, 0.2736], ["O", 0.7489, 0.3416, 0.2817], ["N", 0.8005, 0.5881, 0.3319], ["O", 0.2299, 0.5635, 0.4402], ["N", 0.289, 0.0226, 0.6741], ["Mg", 0.9586, 0.1022, 0.6376], ["O", 0.2533, 0.0663, 0.5666], ["Si", 0.6808, 0.8716, 0.7347], ["O", 0.007, 0.1433, 0.7148], ["O", 0.9055, 0.4953, 0.5691], ["Si", 0.0944, 0.4975, 0.3152], ["Si", 0.6918, 0.1739, 0.2958], ["Si", 0.1443, 0.5712, 0.8032], ["O", 0.13, 0.8018, 0.3378], ["O", 0.4439, 0.3107, 0.4942], ["O", 0.858, 0.7333, 0.4832], ["O", 0.8359, 0.3151, 0.8067], ["Si", 0.2003, 0.5608, 0.6867], ["O", 0.6766, 0.6707, 0.2543], ["O", 0.6019, 0.0826, 0.2401], ["Si", 0.3618, 0.1208, 0.7343], ["Si", 0.9051, 0.6431, 0.7699], ["Mg", 0.6377, 0.732, 0.4973], ["Si", 0.1814, 0.9544, 0.3775], ["N", 0.0076, 0.1246, 0.2419], ["N", 0.5252, 0.0109, 0.607], ["O", 0.1996, 0.0632, 0.3251], ["Si", 0.5836, 0.3196, 0.467], ["O", 0.8637, 0.8684, 0.3168], ["Si", 0.8378, 0.3501, 0.5325], ["O", 0.0241, 0.5795, 0.2749], ["O", 0.8612, 0.9036, 0.8836], ["O", 0.7622, 0.9906, 0.6078], ["Mg", 0.9469, 0.8082, 0.561], ["Si", 0.9659, 0.0756, 0.7748], ["N", 0.0754, 0.2174, 0.358], ["O", 0.0752, 0.3764, 0.2741], ["O", 0.5429, 0.859, 0.8491], ["O", 0.2586, 0.8229, 0.2431], ["O", 0.7892, 0.1989, 0.5585], ["Mg", 0.4685, 0.8513, 0.664], ["O", 0.0715, 0.5395, 0.6473], ["Si", 0.9149, 0.81, 0.669], ["O", 0.3609, 0.4343, 0.566], ["Si", 0.6522, 0.3877, 0.7067], ["Mg", 0.7373, 0.4934, 0.6118], ["O", 0.7947, 0.9732, 0.7821], ["Si", 0.8229, 0.721, 0.289], ["Mg", 0.5788, 0.4763, 0.3602], ["O", 0.165, 0.5787, 0.544], ["O", 0.8403, 0.1437, 0.4548], ["O", 0.9819, 0.7687, 0.7221], ["O", 0.0948, 0.8733, 0.8771], ["N", 0.7659, 0.8781, 0.4279], ["Si", 0.656, 0.0266, 0.5676], ["Mg", 0.9262, 0.2616, 0.3933], ["Mg", 0.2206, 0.1237, 0.4956], ["O", 0.5623, 0.1339, 0.8519], ["O", 0.5289, 0.7313, 0.6318], ["O", 0.0058, 0.0102, 0.4972], ["N", 0.8206, 0.1486, 0.3198], ["O", 0.7229, 0.3854, 0.8892], ["O", 0.0738, 0.2704, 0.5861], ["O", 0.024, 0.2121, 0.8143], ["O", 0.0495, 0.6401, 0.7839], ["O", 0.0293, 0.9788, 0.7955], ["Mg", 0.4307, 0.9534, 0.8311], ["O", 0.5205, 0.6129, 0.3409], ["Si", 0.0717, 0.6079, 0.589], ["Si", 0.7086, 0.9846, 0.4545], ["N", 0.0829, 0.4604, 0.8571], ["Si", 0.1111, 0.5497, 0.4808], ["N", 0.2762, 0.4683, 0.6657], ["Mg", 0.325, 0.9444, 0.5903], ["O", 0.7314, 0.7525, 0.5687], ["O", 0.2844, 0.7311, 0.6936], ["O", 0.7287, 0.3446, 0.6597], ["Si", 0.993, 0.2093, 0.2956], ["O", 0.0245, 0.8724, 0.4081], ["Mg", 0.7421, 0.936, 0.3457], ["Mg", 0.8783, 0.6191, 0.4224], ["N", 0.6225, 0.9238, 0.5127], ["O", 0.1273, 0.7723, 0.583], ["O", 0.9659, 0.3882, 0.4877], ["O", 0.5875, 0.469, 0.6729], ["O", 0.3276, 0.9366, 0.3962], ["O", 0.2481, 0.6052, 0.3361], ["N", 0.8251, 0.1878, 0.8906], ["Mg", 0.2081, 0.7092, 0.3937], ["O", 0.3103, 0.2253, 0.7534], ["O", 0.5333, 0.1627, 0.4444], ["N", 0.9594, 0.4497, 0.3614], ["Si", 0.1982, 0.0651, 0.6297], ["O", 0.8746, 0.6791, 0.6287], ["N", 0.0208, 0.9545, 0.6307], ["Si", 0.2195, 0.2038, 0.3667], ["Si", 0.4622, 0.712, 0.8156], ["Mg", 0.7407, 0.9789, 0.8711], ["O", 0.5898, 0.9692, 0.4062], ["N", 0.7688, 0.8245, 0.6845], ["Si", 0.5511, 0.6909, 0.2829], ["O", 0.2104, 0.3019, 0.4821], ["O", 0.695, 0.3522, 0.5168], ["Mg", 0.0067, 0.2039, 0.5081], ["Si", 0.3701, 0.4123, 0.5006], ["O", 0.8659, 0.7098, 0.8202], ["Si", 0.8625, 0.4809, 0.3154], ["Mg", 0.6264, 0.1396, 0.6742], ["N", 0.5403, 0.7177, 0.7554], ["O", 0.0604, 0.651, 0.4537], ["Si", 0.9484, 0.2904, 0.8441], ["Mg", 0.4491, 0.8623, 0.2414], ["Si", 0.9585, 0.8692, 0.8476], ["O", 0.4189, 0.5685, 0.8504], ["Si", 0.2341, 0.3591, 0.6108], ["N", 0.9788, 0.7817, 0.2475], ["Si", 0.6945, 0.8181, 0.62], ["O", 0.3662, 0.3504, 0.3663], ["O", 0.6294, 0.9764, 0.7093], ["O", 0.5407, 0.2256, 0.7282], ["O", 0.4689, 0.5549, 0.4676], ["Mg", 0.4976, 0.5824, 0.6869], ["Si", 0.9151, 0.8857, 0.4523], ["O", 0.6671, 0.4424, 0.4235], ["Si", 0.1136, 0.7579, 0.2726], ["O", 0.334, 0.987, 0.773], ["O", 0.3028, 0.7042, 0.813], ["O", 0.5587, 0.1289, 0.3386], ["O", 0.2388, 0.2286, 0.6428], ["Si", 0.7198, 0.2478, 0.8605], ["Si", 0.5011, 0.0493, 0.3967], ["O", 0.421, 0.6477, 0.2388], ["H", 0.6051, 0.1379, 0.2087], ["H", 0.0782, 0.1955, 0.2155], ["H", 0.9634, 0.7656, 0.2065], ["H", 0.3598, 0.5563, 0.2239], ["H", 0.4799, 0.5297, 0.8477], ["H", 0.8144, 0.4679, 0.8906], ["H", 0.1599, 0.4717, 0.8829], ["H", 0.0757, 0.8206, 0.9105]]}, "structure_after_r2scan": {"lattice_angstrom": [[11.0, 0.0, 0.0], [-5.5, 9.526, 0.0], [0.0, 0.0, 24.495]], "sites_fractional": [["Mo", 0.2589, 0.7001, 0.0595], ["S", 0.9231, 0.3666, 0.9939], ["S", 0.9261, 0.366, 0.1222], ["Mo", 0.4258, 0.0339, 0.0599], ["S", 0.0927, 0.7005, 0.9956], ["S", 0.091, 0.6989, 0.1228], ["Mo", 0.2603, 0.2011, 0.0573], ["S", 0.9271, 0.8662, 0.9957], ["S", 0.926, 0.8696, 0.1224], ["Mo", 0.4259, 0.5338, 0.058], ["S", 0.0921, 0.2001, 0.993], ["S", 0.0941, 0.2024, 0.1196], ["Mo", 0.5933, 0.8668, 0.0595], ["S", 0.2599, 0.5361, 0.9943], ["S", 0.2571, 0.5306, 0.1216], ["Mo", 0.593, 0.3683, 0.0585], ["S", 0.2604, 0.0326, 0.995], ["S", 0.2591, 0.0363, 0.123], ["Mo", 0.7596, 0.7011, 0.0592], ["S", 0.4276, 0.3682, 0.9938], ["S", 0.4252, 0.3672, 0.1218], ["Mo", 0.9256, 0.0339, 0.0578], ["S", 0.594, 0.7015, 0.9947], ["S", 0.5921, 0.6991, 0.1224], ["Mo", 0.7594, 0.1998, 0.0582], ["S", 0.4258, 0.8674, 0.9961], ["S", 0.4269, 0.8666, 0.1239], ["Mo", 0.9251, 0.533, 0.0589], ["S", 0.5913, 0.1993, 0.9953], ["S", 0.5944, 0.2025, 0.1222], ["Mo", 0.0933, 0.8678, 0.0596], ["S", 0.7598, 0.5358, 0.9953], ["S", 0.7593, 0.5339, 0.1229], ["Mo", 0.0914, 0.3674, 0.0569], ["S", 0.7573, 0.0317, 0.9949], ["S", 0.7612, 0.0345, 0.1226], ["O", 0.5752, 0.8448, 0.2916], ["O", 0.2202, 0.0964, 0.4165], ["Mg", 0.1836, 0.8353, 0.724], ["O", 0.1318, 0.4823, 0.7481], ["Mg", 0.3373, 0.5194, 0.3895], ["O", 0.7552, 0.4964, 0.7505], ["Mg", 0.1912, 0.2937, 0.7229], ["Mg", 0.024, 0.9796, 0.273], ["O", 0.7357, 0.336, 0.2819], ["N", 0.7879, 0.5826, 0.3317], ["O", 0.2121, 0.5513, 0.4393], ["N", 0.2751, 0.0181, 0.6746], ["Mg", 0.9422, 0.0971, 0.6383], ["O", 0.2381, 0.0604, 0.567], ["Si", 0.6651, 0.8646, 0.735], ["O", 0.9934, 0.1366, 0.7157], ["O", 0.8904, 0.4893, 0.5691], ["Si", 0.0807, 0.4906, 0.3144], ["Si", 0.6785, 0.1689, 0.2964], ["Si", 0.1303, 0.5664, 0.8035], ["O", 0.118, 0.7949, 0.3373], ["O", 0.43, 0.3046, 0.4943], ["O", 0.843, 0.7246, 0.4832], ["O", 0.8209, 0.3116, 0.8072], ["Si", 0.1841, 0.5544, 0.6868], ["O", 0.6679, 0.6684, 0.2536], ["O", 0.5904, 0.0774, 0.2405], ["Si", 0.3476, 0.1155, 0.7348], ["Si", 0.891, 0.6388, 0.7704], ["Mg", 0.6229, 0.7245, 0.4973], ["Si", 0.1671, 0.9462, 0.3772], ["N", 0.9843, 0.1134, 0.2409], ["N", 0.5111, 0.0054, 0.6068], ["O", 0.1863, 0.0556, 0.3246], ["Si", 0.5688, 0.3125, 0.467], ["O", 0.8523, 0.8637, 0.3173], ["Si", 0.8231, 0.3438, 0.5327], ["O", 0.0112, 0.5734, 0.2741], ["O", 0.8428, 0.8944, 0.8856], ["O", 0.7467, 0.9831, 0.6078], ["Mg", 0.9342, 0.8038, 0.5609], ["Si", 0.9507, 0.0697, 0.7758], ["N", 0.0615, 0.2087, 0.3566], ["O", 0.0601, 0.3688, 0.2734], ["O", 0.529, 0.854, 0.8495], ["O", 0.2472, 0.816, 0.2423], ["O", 0.7758, 0.1926, 0.5585], ["Mg", 0.4525, 0.8448, 0.6634], ["O", 0.0549, 0.5311, 0.6472], ["Si", 0.9006, 0.8051, 0.6694], ["O", 0.345, 0.4277, 0.5653], ["Si", 0.6384, 0.3823, 0.7073], ["Mg", 0.7224, 0.4894, 0.6124], ["O", 0.7794, 0.9664, 0.7825], ["Si", 0.812, 0.7166, 0.2895], ["Mg", 0.5645, 0.4676, 0.3597], ["O", 0.15, 0.5698, 0.5441], ["O", 0.8284, 0.1365, 0.4546], ["O", 0.9674, 0.7647, 0.7231], ["O", 0.079, 0.8676, 0.8789], ["N", 0.7526, 0.8712, 0.4277], ["Si", 0.6417, 0.0203, 0.5674], ["Mg", 0.9153, 0.2576, 0.3937], ["Mg", 0.2058, 0.1156, 0.4957], ["O", 0.5467, 0.1296, 0.853], ["O", 0.5137, 0.7247, 0.6321], ["O", 0.9914, 0.0001, 0.4975], ["N", 0.8069, 0.1439, 0.3208], ["O", 0.7075, 0.3833, 0.889], ["O", 0.0588, 0.2639, 0.5862], ["O", 0.007, 0.2057, 0.8154], ["O", 0.0353, 0.6359, 0.785], ["O", 0.0138, 0.9736, 0.7979], ["Mg", 0.4182, 0.949, 0.8307], ["O", 0.505, 0.6022, 0.3385], ["Si", 0.057, 0.6009, 0.5888], ["Si", 0.6956, 0.9777, 0.4545], ["N", 0.0697, 0.4558, 0.8575], ["Si", 0.0966, 0.5423, 0.4809], ["N", 0.2609, 0.463, 0.6655], ["Mg", 0.3104, 0.9394, 0.5908], ["O", 0.7163, 0.7439, 0.5692], ["O", 0.2684, 0.7246, 0.6935], ["O", 0.7153, 0.34, 0.6601], ["Si", 0.9773, 0.2019, 0.2951], ["O", 0.0103, 0.8626, 0.4079], ["Mg", 0.7305, 0.9317, 0.3461], ["Mg", 0.8659, 0.6123, 0.4229], ["N", 0.6101, 0.9177, 0.5127], ["O", 0.1133, 0.7655, 0.5827], ["O", 0.9498, 0.3824, 0.4872], ["O", 0.5733, 0.4636, 0.6737], ["O", 0.3142, 0.9298, 0.396], ["O", 0.2352, 0.5984, 0.3349], ["N", 0.8088, 0.1838, 0.8907], ["Mg", 0.194, 0.7006, 0.3934], ["O", 0.2962, 0.2198, 0.7543], ["O", 0.5179, 0.1554, 0.4443], ["N", 0.948, 0.4459, 0.3611], ["Si", 0.1838, 0.0601, 0.6301], ["O", 0.8621, 0.6741, 0.6295], ["N", 0.0066, 0.9501, 0.6314], ["Si", 0.2053, 0.1951, 0.3663], ["Si", 0.448, 0.7066, 0.8163], ["Mg", 0.7271, 0.9746, 0.8704], ["O", 0.5769, 0.9635, 0.4062], ["N", 0.7534, 0.8179, 0.6848], ["Si", 0.5407, 0.6859, 0.2817], ["O", 0.1949, 0.2929, 0.4814], ["O", 0.6797, 0.344, 0.5168], ["Mg", 0.9916, 0.1948, 0.5085], ["Si", 0.3544, 0.4047, 0.5001], ["O", 0.8507, 0.7033, 0.8214], ["Si", 0.85, 0.4758, 0.3154], ["Mg", 0.6108, 0.1336, 0.6738], ["N", 0.5253, 0.7109, 0.7562], ["O", 0.0496, 0.6472, 0.4543], ["Si", 0.9333, 0.2862, 0.8447], ["Mg", 0.4396, 0.8588, 0.2411], ["Si", 0.942, 0.8625, 0.8493], ["O", 0.4043, 0.5642, 0.852], ["Si", 0.2194, 0.3534, 0.6106], ["N", 0.9675, 0.7763, 0.2477], ["Si", 0.6792, 0.8105, 0.6202], ["O", 0.3528, 0.3408, 0.3664], ["O", 0.6131, 0.9691, 0.7097], ["O", 0.5267, 0.2205, 0.7289], ["O", 0.453, 0.5468, 0.4665], ["Mg", 0.4826, 0.5767, 0.6875], ["Si", 0.9005, 0.8766, 0.452], ["O", 0.653, 0.4338, 0.4229], ["Si", 0.1022, 0.7518, 0.2721], ["O", 0.3196, 0.9815, 0.7733], ["O", 0.2889, 0.6993, 0.8132], ["O", 0.5439, 0.1221, 0.3385], ["O", 0.2249, 0.2239, 0.6429], ["Si", 0.7044, 0.2446, 0.861], ["Si", 0.4873, 0.0423, 0.3966], ["O", 0.4159, 0.6476, 0.2354], ["H", 0.6005, 0.1344, 0.2085], ["H", 0.0402, 0.1813, 0.2108], ["H", 0.9509, 0.761, 0.2068], ["H", 0.3479, 0.556, 0.2222], ["H", 0.4627, 0.5225, 0.8488], ["H", 0.7909, 0.4721, 0.8825], ["H", 0.1487, 0.4655, 0.882], ["H", 0.0592, 0.802, 0.9082]]}, "definitions": "The barrier for holes is the channel's valence edge less the insulator's, and that for electrons is the insulator's conduction edge less the channel's. By our own rule, the glass's valence edge passes over one filled level for every 20 anions, which in oxides usually puts it 0.2 to 0.7 eV under the highest, and with nitrogen can put it further. Its conduction edge passes over up to as many empty levels that are spread over fewer than ten atoms.", "run_times": ["r²SCAN and HSE06 on the channel in our DFT code, 2 runs (3 to 12 atoms): 8 to 30 s each on 16 vCPUs (AMD EPYC, Intel Xeon).", "melt, quench and vibrations of the glass with PET-MAD, 6 runs (123 atoms): 1,501 to 3,233 s each on 4 vCPUs (AMD EPYC, Intel Xeon).", "r²SCAN relaxation of the glass in our DFT code, 6 runs (123 atoms): 155 to 397 s each on 16 vCPUs (AMD EPYC).", "levels of the glass in our DFT code, once with HSE06 and twice with dielectric-dependent PBE0, 6 runs (123 atoms): 202 to 464 s each on 16 vCPUs (AMD EPYC, Intel Xeon).", "melt and quench of the film with PET-MAD, 16 runs (147 atoms): 1,793 to 3,289 s each on 4 vCPUs (AMD EPYC).", "relaxation of the sheet on the film with PET-MAD and D3, 16 runs (183 atoms): 281 to 865 s each on 4 vCPUs (AMD EPYC, Intel Xeon).", "r²SCAN+rVV10 relaxation of the stack in our DFT code, 16 runs (183 atoms): 48 to 114 s each on 16 vCPUs (AMD EPYC)."]}